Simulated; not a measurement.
{"formula": "AgMgPt2O6", "space_group": "Cmmm", "property": "magnetic ground state among collinear orders", "method": {"name": "r²SCAN", "program": "dft", "known_error": "On insulators without a U in our tests, it told rightly whether a magnet has a net moment or is an antiferromagnet in 124 of 135, missed measured ordered moments by 0.4 μB on average, and gave an order to 9 of 22 that really have none. Its competing phases and elements may have used one too. Put on one zero, their energies agreed within 0.13 meV per atom in nine of ten, but about one magnetic run in fifty ended in another state."}, "notes": ["The moments are spins alone, and a site's is that within a sphere whose radius is about 0.4 of its atom's shortest bond.", "A label such as O2 counts that element's sites, in the structure's order.", "The values with spin–orbit coupling rest on a further run, with no atom moved and the spins started along c. All the others leave it out."], "caution": "Some of these results are doubtful; see the notes after them.", "values": {"magnetic_order": "antiferromagnetic", "kind_of_order_is_decided_in_this_method": true, "net_moment_μB_per_formula_unit": 0.0, "site_moments_μB": {"Ag": [0.38, -0.38], "O2": [0.12, -0.12]}, "with_spin_orbit": {"sizes_of_spin_moments_μB": {"Ag": 0.38}}, "without_it_on_the_same_k_points": {"sizes_of_spin_moments_μB": {"Ag": 0.38}}, "list_of_orders": [{"order": "the ground state's order (spins opposed in all of the Ag–Ag pairs at 3.17 Å and all at 6.19 Å)", "energy_meV_per_magnetic_atom": -3.2}, {"order": "parallel spins", "energy_meV_per_magnetic_atom": 0}, {"order": "spins opposed in half of the Ag–Ag pairs at 3.17 Å and all at 6.19 Å", "energy_meV_per_magnetic_atom": 0.5}, {"order": "spins opposed in none of the Ag–Ag pairs at 3.17 Å and half at 6.19 Å", "energy_meV_per_magnetic_atom": 2.0}]}, "structure": {"cell": {"a": 7.218, "b": 10.057, "c": 3.171}, "sites": [["Ag", "2a", 0, 0, 0], ["Mg", "2b", 0.5, 0, 0], ["Pt", "4f", 0.25, 0.25, 0.5], ["O", "4j", 0, 0.3477, 0.5], ["O", "8p", 0.2221, 0.1292, 0]], "relaxed_in": "r²SCAN", "starting_structure": "a calculated one, made by putting other elements into a structure from the Materials Project or the Crystallography Open Database and relaxing it with the learned potential PET-OMat"}, "ground_state": {"method": "r²SCAN", "program": "dft", "energy_above_hull_meV_per_atom": 40}, "notes_on_the_results": {"notes": ["By their coarse meshes of k-points, the list's energies can be several meV off.", "Spins are opposed in all of the Ag–Ag pairs at 3.17 Å.", "This is the lowest state found from nine collinear starts. The list's distances and energies, per Ag, are from rougher runs with fewer k-points, on the structure relaxed from parallel spins. With the full k-points, and relaxed only where that promised a gain, this state lies 3.2 meV per Ag below parallel spins. Relaxing this order promised next to no gain, so its structure is the one to which the parallel start relaxed. The list leaves out further states, from +2.4 up.", "Without a U, the gap in r²SCAN of a compound with moments on an open d shell can be several times too narrow."]}}